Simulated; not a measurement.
{"formula": "Mo2Rh2Pt5", "space_group": "C2/m", "property": "Bader charges", "method": {"name": "r²SCAN, with Bader's analysis of the density", "program": "our DFT code", "known_error": "In our tests on over 100 crystals, our DFT code's and VASP's mean charges of an element differed by 0.01 e in the median, and by about 0.3 e at most, in perchlorates, where our DFT code's match a calculation with all the electrons."}, "notes": ["Sites are numbered by element in the order of the structure's list, and are given only where an element's atoms differ by 0.05 e or more.", "A Bader charge is not an oxidation state: in a salt it's usually smaller, and in an alloy it also counts how the atoms share the space.", "Our own script averages the atoms' charges, and gives any maximum of the density on a bond between two like atoms of a non-metal or metalloid to those atoms.", "Electrons between the atoms, as in an electride, count as an atom's unless the density has a maximum there.", "The values leave out spin–orbit coupling."], "values": {"mean_charges_e": {"Mo": 1.13, "Rh": -0.05, "Pt": -0.43}, "charges_of_unlike_sites_e": {"Pt1": -0.29, "Pt2": -0.59, "Pt3": -0.34}, "mean_basin_volumes_Å3": {"Mo": 12.4, "Rh": 14.1, "Pt": 16.2}}, "structure": {"cell": {"a": 8.741, "b": 3.906, "c": 8.253, "beta": 108.44}, "sites": [["Mo", "4i", 0.0013, 0, 0.666], ["Rh", "4i", 0.3342, 0, 0.7764], ["Pt", "2a", 0, 0, 0], ["Pt", "4i", 0.336, 0, 0.4431], ["Pt", "4i", 0.3398, 0, 0.1164]], "relaxed_in": "r²SCAN", "starting_structure": "a calculated one from the Alexandria database"}, "ground_state": {"method": "r²SCAN", "program": "our DFT code", "energy_above_hull_meV_per_atom": 21, "magnetic_order": "none"}, "run_times": {"this_property": ["Our DFT code, r²SCAN single point with Bader charges (9 atoms, 675 k-points): 14 s on 16 vCPUs (AMD EPYC)."]}}